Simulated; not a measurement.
{"series": "Be in place of Al at the dislocations of AlSb", "what_changes": "the dislocation", "about": "These values are gathered from the members' own records, and the series may have further members that aren't given here. A pair of members is compared in the methods that have both. The methods disagree on it if two put it in opposite orders, each by more than any stated margin, and it's otherwise too close to tell if one is within that margin. Signs are counted likewise. A percentage is null where the mean size is within the margin. Agreement between methods doesn't show that they're right.", "quantities": [{"quantity": "the binding energy at the best place found, with the Fermi level at mid-gap unless a note says otherwise, in eV (positive for attraction)", "methods_and_checks": ["Plane-wave PAW DFT, on periodic arrays of dislocations 1 to 4 nm apart. r²SCAN relaxed the structures, and the other methods are single points. This kind of calculation missed its small check against measurements. In Si, r²SCAN binds neutral O 44% and neutral B 90% more strongly than measured, and neutral Au 53% more weakly, though measurements average over sites. A weaker check of sites, mostly against images of nitride alloys, passed with 9 of 10: in eight cases in GaN, AlN and diamond (four from one experiment) r²SCAN puts the solute on the observed side of the core, as its size alone would, and in GaN it picks the dislocation that gathers more Al, but not the one that gathers more Mg. Binding energies in other hosts, and the charge levels, are unchecked."], "members": [{"member": "30° Shockley partial (Al core)", "note": "Its charge is −1 at the core and −1 in the perfect crystal. Its record lists doubts.", "HSE06": -0.1}, {"member": "30° Shockley partial (Sb core)", "note": "Its charge is −1 at the core and −1 in the perfect crystal. Its record lists doubts."}, {"member": "90° Shockley partial (Al core; double period)", "note": "Its charge is −1 at the core and −1 in the perfect crystal. Its record lists doubts."}, {"member": "90° Shockley partial (Sb core; double period)", "note": "Its charge is −1 at the core and −1 in the perfect crystal. Its Fermi level is 40% of the way up the gap. Its record lists doubts."}]}]}